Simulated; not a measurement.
{"material": "amorphous SiO₂/largely crystalline HfO₂ with an oxide layer of 50% Tc and 50% Yb", "family": "dipole layers between amorphous silica and largely crystalline hafnia", "design": {"dopant": "Tc", "codopant": "Yb", "share": 50}, "added_cations_1e14_per_cm2": {"Tc": 3.63, "Yb": 3.63}, "method": "Learned potentials made this structure. NEP89 quenched the two films, and PET-MAD relaxed them, and then, with every mass set to 25 u, melted the middle of the stack at 5000 K, held it at 3200 K for 4.5 ps, cooled it to 1400 K in 9 ps and then to 100 K, and relaxed it. r²SCAN in VASP at 420 eV (PAW, Γ point, dipole correction) then relaxed it for up to 12 steps, towards 0.12 eV/Å. Atoms tagged 0 stayed where the potentials put them, and those tagged 2 moved as one body. A threshold shift is the vacuum step of a blank, which is the same stack with a layer of HfO₂, less this stack's. The learned potential is poor for open 4f shells, so it melted Lu in place of Yb, and only the DFT relaxation tells the two apart. There Yb is trivalent, with its 4f electrons held in the core, so their levels are left out of the gap. In trials with Tc alone, no chain of bonds joined the silica to the hafnia in 8 of 11 cells. The shift of such a cell is that of two separate faces with the oxide between them, and not of a bonded gate stack. Our DFT code has no PAW file of Eu, Gd or Yb with 4f in the core, so VASP calculated these cells. The undoped ones are our DFT code's.", "check_against_measurements": "This method missed its check: for six elements, differences between mean shifts were 0.32 V off, where 0.25 was allowed and predicting no change gives 0.44. That supports a large change's direction, and not its size. The other quantities are unchecked. No measured shift was compared for Tc. No measured shift was compared for Yb.", "limits": "There is no silicon channel, gate metal or fixed charge, and the layer was put at the interface by hand. The potentials have no explicit long-range electrostatics. PET-MAD's energies favour large dipoles more than r²SCAN's do, so it probably exaggerates differences between layers. The slab's free faces can set its gap. The melt's height is fixed by an assumed volume for each oxide, which the added thickness mostly repeats.", "note": "This is one small glass. Its step scatters from glass to glass by 0.6 to 1.2 V, depending on the layer, so only the mean of many is a prediction. A state's shares are of its weight inside VASP's PAW spheres, and another division would give other shares.", "zero_of_the_shifts": "The blank only adds HfO₂ to HfO₂, which should shift nothing, yet its vacuum step lies 0.26 ± 0.05 V from that of the stack with no layer, for an unknown cause. So the zero of these shifts is unsure by about that much, and those from the blank were mostly more negative than the measured ones.", "r2SCAN": {"vacuum_step_hafnia_less_silica_eV": -1.824, "slab_gap_eV": 0.894, "highest_filled_state_shares": {"O": 0.97, "Si": 0.01, "Hf": 0.0, "Tc": 0.0, "Yb": 0.02}, "lowest_empty_state_shares": {"O": 0.35, "Si": 0.0, "Hf": 0.0, "Tc": 0.59, "Yb": 0.06}, "threshold_shift_V": 0.164, "largest_force_left_eV_per_angstrom": 0.382, "dopants": {"Tc": {"effective_coordination_number": 3.96, "oxygen_bond_angstrom": 1.723, "share_of_its_oxygens_on_Si": 0.18, "share_of_its_oxygens_on_Hf": 0.12}, "Yb": {"effective_coordination_number": 4.88, "oxygen_bond_angstrom": 2.167, "share_of_its_oxygens_on_Si": 0.45, "share_of_its_oxygens_on_Hf": 0.3}}, "Si_O_Si_bridges": 42, "oxygens_on_one_Si": 12, "O_O_bonds": 0}, "structure_from_the_learned_potentials": {"cell_angstrom": [10.5, 10.5, 31.0], "elements": "O O O O O O Si O O O O Si O Si O O O O O O Si Si O O O Si O O Si Si O O Si O O O Si Si O O O Si O Si O Si O O O O O Si Si Si O O Si Si O Si O Si O Si O O O Si O O O Si O Hf Hf O O Hf O Hf Hf O O Hf O O Hf O O O O O Hf Hf Hf O O O O O O Hf O Hf O O O Hf O Hf O Hf Hf Hf O O Hf O O O O O O Hf O O O O O O O O Hf O O O Hf Hf O O Hf Hf O O O O O Tc O Tc Yb O O Yb O O O O Yb Tc O Tc O O O O O O O O Yb O", "tags": "0111001010010010101010111001010000101100101101000110011100100100110111011222112211222222211111112221222212221112211111212111122211211221212221111111111111111111111111111111", "positions_angstrom": [[5.513, 0.102, 5.61], [9.771, 0.674, 9.973], [10.152, 6.476, 12.226], [6.092, 6.875, 10.444], [1.048, 9.253, 6.373], [4.401, 6.578, 8.498], [4.329, 3.467, 9.7], [0.268, 1.223, 5.569], [7.193, 2.666, 10.834], [9.171, 1.807, 7.555], [7.974, 6.078, 5.44], [4.472, 1.659, 13.308], [6.774, 4.021, 6.419], [9.333, 6.546, 8.182], [8.645, 0.902, 12.431], [2.059, 8.61, 8.687], [9.385, 8.969, 11.379], [5.366, 3.629, 8.5], [9.519, 6.86, 9.757], [2.837, 3.448, 9.06], [5.081, 7.679, 9.445], [8.251, 4.642, 6.219], [4.56, 4.714, 10.72], [7.445, 4.171, 14.498], [4.381, 3.229, 13.279], [6.03, 10.327, 8.624], [4.247, 4.987, 6.456], [6.38, 0.173, 10.136], [10.263, 1.562, 8.707], [2.432, 8.805, 10.218], [8.074, 7.434, 7.628], [4.642, 2.486, 6.201], [9.298, 1.867, 5.935], [9.106, 3.44, 5.497], [0.624, 0.253, 12.266], [2.879, 0.58, 6.109], [6.093, 1.545, 10.969], [0.531, 5.081, 12.322], [4.71, 0.629, 8.083], [7.489, 8.835, 5.514], [3.118, 0.856, 12.95], [4.408, 0.924, 6.493], [1.285, 7.993, 10.996], [2.019, 0.846, 11.753], [7.22, 0.104, 7.57], [4.011, 3.17, 17.319], [5.75, 8.758, 8.387], [9.016, 5.047, 7.608], [2.831, 7.26, 6.553], [1.856, 2.349, 11.219], [2.524, 10.365, 10.575], [1.318, 0.357, 6.489], [1.547, 7.996, 7.28], [1.527, 3.455, 10.082], [1.677, 5.2, 13.438], [1.274, 4.857, 10.831], [7.268, 7.373, 6.194], [4.265, 6.544, 6.876], [5.796, 1.131, 12.53], [5.257, 3.793, 6.888], [1.049, 0.831, 8.026], [5.638, 5.66, 11.413], [5.643, 7.14, 6.234], [7.098, 10.354, 5.958], [4.625, 2.095, 10.485], [3.951, 8.268, 10.442], [0.276, 7.023, 7.562], [9.664, 0.09, 11.528], [6.965, 4.986, 12.133], [0.237, 3.021, 9.226], [8.124, 0.929, 5.297], [10.195, 7.594, 11.07], [1.719, 1.718, 20.521], [0.385, 1.818, 25.273], [0.386, 7.073, 25.271], [5.638, 2.971, 25.694], [0.146, 9.892, 20.036], [8.973, 3.51, 19.982], [9.139, 8.222, 25.696], [9.136, 9.658, 24.167], [0.41, 0.638, 21.546], [9.089, 9.9, 22.043], [2.13, 8.22, 25.697], [7.385, 7.074, 25.276], [7.385, 0.569, 23.686], [3.885, 0.568, 23.684], [2.136, 4.407, 24.174], [5.636, 8.222, 25.703], [9.136, 5.78, 25.644], [5.656, 7.218, 21.915], [5.659, 4.664, 21.971], [2.465, 9.853, 18.882], [5.707, 8.767, 20.463], [1.902, 8.629, 20.332], [7.508, 0.74, 21.601], [9.128, 7.174, 21.81], [7.389, 3.295, 23.88], [3.886, 5.82, 23.689], [0.389, 5.811, 23.691], [7.376, 4.841, 19.935], [0.387, 3.286, 23.882], [3.885, 7.071, 25.275], [5.633, 0.531, 25.641], [2.134, 9.656, 24.166], [10.119, 6.878, 15.874], [0.386, 8.535, 23.873], [2.138, 5.778, 25.646], [5.637, 4.411, 24.17], [5.324, 8.854, 14.32], [2.273, 3.619, 20.27], [5.009, 6.138, 12.888], [5.635, 9.659, 24.172], [9.139, 4.409, 24.173], [7.376, 6.093, 21.586], [2.136, 4.573, 22.056], [9.042, 4.626, 21.933], [5.533, 3.808, 20.134], [4.642, 1.629, 17.516], [2.134, 2.968, 25.702], [9.275, 1.924, 21.221], [3.886, 3.294, 23.885], [2.031, 7.085, 21.814], [6.804, 2.193, 20.4], [3.86, 6.275, 21.647], [3.812, 5.043, 20.045], [9.134, 0.528, 25.64], [3.886, 8.542, 23.886], [0.385, 0.561, 23.688], [0.368, 4.436, 20.122], [5.923, 9.966, 22.012], [7.384, 5.821, 23.692], [0.33, 7.323, 19.975], [9.127, 8.568, 20.307], [9.136, 2.97, 25.699], [5.634, 5.78, 25.644], [9.442, 5.301, 18.051], [7.386, 1.825, 25.269], [0.321, 5.942, 21.56], [7.385, 8.542, 23.885], [2.134, 0.526, 25.638], [3.885, 1.821, 25.27], [3.433, 0.984, 19.126], [1.935, 9.801, 21.97], [7.644, 10.11, 19.892], [2.726, 2.97, 18.326], [3.526, 3.727, 15.944], [6.273, 9.888, 16.698], [4.983, 9.937, 15.544], [7.612, 7.064, 14.084], [6.653, 5.733, 13.91], [3.516, 4.829, 14.196], [3.553, 9.455, 16.259], [7.3, 7.562, 20.038], [6.76, 0.909, 18.356], [10.302, 2.447, 18.586], [5.095, 10.389, 19.379], [7.838, 2.853, 18.153], [9.999, 3.878, 12.524], [8.23, 2.947, 12.625], [9.782, 1.874, 17.017], [5.301, 4.019, 17.962], [9.136, 6.774, 17.223], [5.497, 5.548, 15.281], [9.217, 3.103, 15.944], [8.68, 0.534, 17.121], [4.823, 1.096, 14.855], [9.198, 8.254, 18.117], [7.499, 6.487, 16.713], [3.875, 7.915, 20.255], [4.118, 2.44, 20.465], [7.124, 4.302, 16.733], [0.682, 1.264, 16.333]]}, "structure_after_r2SCAN": {"cell_angstrom": [10.5, 10.5, 31.0], "elements": "O O O O O O Si O O O O Si O Si O O O O O O Si Si O O O Si O O Si Si O O Si O O O Si Si O O O Si O Si O Si O O O O O Si Si Si O O Si Si O Si O Si O Si O O O Si O O O Si O Hf Hf O O Hf O Hf Hf O O Hf O O Hf O O O O O Hf Hf Hf O O O O O O Hf O Hf O O O Hf O Hf O Hf Hf Hf O O Hf O O O O O O Hf O O O O O O O O Hf O O O Hf Hf O O Hf Hf O O O O O Tc O Tc Yb O O Yb O O O O Yb Tc O Tc O O O O O O O O Yb O", "tags": "0111001010010010101010111001010000101100101101000110011100100100110111011222112211222222211111112221222212221112211111212111122211211221212221111111111111111111111111111111", "positions_angstrom": [[5.513, 0.102, 5.61], [9.78, 0.667, 9.975], [10.139, 6.464, 12.238], [6.103, 6.852, 10.453], [1.048, 9.253, 6.373], [4.401, 6.578, 8.498], [4.328, 3.454, 9.689], [0.268, 1.223, 5.569], [7.154, 2.716, 10.87], [9.171, 1.807, 7.555], [7.974, 6.078, 5.44], [4.465, 1.694, 13.353], [6.774, 4.021, 6.419], [9.333, 6.546, 8.182], [8.635, 0.898, 12.404], [2.059, 8.61, 8.687], [9.398, 8.96, 11.388], [5.366, 3.629, 8.5], [9.522, 6.842, 9.763], [2.837, 3.448, 9.06], [5.094, 7.67, 9.442], [8.251, 4.642, 6.219], [4.573, 4.678, 10.738], [7.258, 4.365, 14.795], [4.368, 3.272, 13.384], [6.03, 10.327, 8.624], [4.247, 4.987, 6.456], [6.387, 0.199, 10.141], [10.263, 1.562, 8.707], [2.437, 8.777, 10.219], [8.074, 7.434, 7.628], [4.642, 2.486, 6.201], [9.298, 1.867, 5.935], [9.106, 3.44, 5.497], [0.625, 0.248, 12.279], [2.879, 0.58, 6.109], [6.074, 1.559, 10.974], [0.464, 5.042, 12.346], [4.71, 0.629, 8.083], [7.489, 8.835, 5.514], [3.132, 0.875, 12.965], [4.408, 0.924, 6.493], [1.288, 7.962, 10.997], [2.028, 0.832, 11.766], [7.22, 0.104, 7.57], [4.166, 3.342, 17.44], [5.75, 8.758, 8.387], [9.016, 5.047, 7.608], [2.831, 7.26, 6.553], [1.858, 2.328, 11.219], [2.535, 10.33, 10.613], [1.318, 0.357, 6.489], [1.547, 7.996, 7.28], [1.53, 3.44, 10.087], [1.572, 5.131, 13.513], [1.25, 4.815, 10.887], [7.268, 7.373, 6.194], [4.265, 6.544, 6.876], [5.811, 1.211, 12.572], [5.257, 3.793, 6.888], [1.049, 0.831, 8.026], [5.617, 5.654, 11.423], [5.643, 7.14, 6.234], [7.098, 10.354, 5.958], [4.606, 2.088, 10.498], [3.959, 8.239, 10.447], [0.276, 7.023, 7.562], [9.675, 0.077, 11.518], [6.911, 5.033, 12.274], [0.234, 3.018, 9.24], [8.124, 0.929, 5.297], [10.194, 7.576, 11.071], [1.756, 1.909, 20.659], [0.439, 1.972, 25.385], [0.44, 7.227, 25.383], [5.692, 3.125, 25.806], [0.192, 10.044, 20.176], [9.089, 3.64, 20.21], [9.193, 8.376, 25.808], [9.19, 9.812, 24.279], [0.48, 0.78, 21.671], [9.148, 10.034, 22.17], [2.185, 8.374, 25.809], [7.439, 7.228, 25.388], [7.439, 0.723, 23.798], [3.939, 0.722, 23.796], [2.19, 4.561, 24.286], [5.69, 8.376, 25.815], [9.19, 5.934, 25.756], [5.708, 7.349, 22.019], [5.741, 4.806, 22.103], [2.513, 10.052, 19.041], [5.751, 8.9, 20.593], [1.953, 8.793, 20.458], [7.557, 0.858, 21.746], [9.176, 7.305, 21.94], [7.443, 3.449, 23.991], [3.94, 5.974, 23.801], [0.443, 5.965, 23.803], [7.459, 4.955, 20.044], [0.441, 3.44, 23.994], [3.939, 7.225, 25.387], [5.687, 0.685, 25.753], [2.189, 9.81, 24.278], [10.166, 7.27, 15.955], [0.44, 8.689, 23.985], [2.192, 5.932, 25.757], [5.691, 4.565, 24.282], [5.39, 8.939, 14.515], [2.332, 3.789, 20.372], [4.922, 6.145, 12.855], [5.689, 9.813, 24.284], [9.193, 4.563, 24.285], [7.427, 6.237, 21.707], [2.188, 4.735, 22.156], [9.103, 4.763, 22.061], [5.597, 3.927, 20.31], [4.743, 1.779, 17.637], [2.188, 3.122, 25.814], [9.325, 2.042, 21.376], [3.94, 3.448, 23.997], [2.077, 7.248, 21.933], [6.804, 2.3, 20.591], [3.902, 6.432, 21.77], [3.897, 5.186, 20.187], [9.189, 0.682, 25.752], [3.941, 8.696, 23.998], [0.439, 0.715, 23.8], [0.419, 4.626, 20.236], [5.984, 10.086, 22.136], [7.439, 5.975, 23.804], [0.371, 7.491, 20.111], [9.177, 8.717, 20.469], [9.19, 3.124, 25.811], [5.688, 5.934, 25.756], [9.427, 5.524, 18.019], [7.44, 1.979, 25.381], [0.387, 6.113, 21.691], [7.439, 8.696, 23.997], [2.188, 0.68, 25.75], [3.939, 1.975, 25.382], [3.508, 1.159, 19.263], [1.994, 9.96, 22.084], [7.69, 10.237, 20.034], [2.858, 3.173, 18.43], [3.763, 3.958, 16.054], [6.354, 10.088, 16.829], [5.038, 10.046, 15.705], [7.55, 7.093, 14.051], [6.527, 5.799, 14.029], [3.44, 4.894, 14.211], [3.654, 9.514, 16.467], [7.361, 7.698, 20.177], [6.822, 1.04, 18.536], [10.444, 2.622, 18.729], [5.146, 10.547, 19.525], [8.008, 2.929, 18.437], [9.888, 3.873, 12.57], [8.149, 2.893, 12.666], [9.829, 2.068, 17.192], [5.472, 4.152, 18.117], [9.145, 7.056, 17.251], [5.273, 6.119, 15.178], [9.14, 3.306, 16.164], [8.775, 0.698, 17.325], [4.801, 1.146, 14.916], [9.201, 8.448, 18.251], [7.524, 6.733, 16.719], [3.918, 8.068, 20.393], [4.149, 2.605, 20.607], [7.432, 4.481, 17.182], [0.685, 1.539, 16.379]]}, "run_times": ["melt and quench of 2 cells with the learned potential PET-MAD, 64 runs (172 atoms): 3,918 to 6,129 s each on 4 vCPUs (AMD EPYC).", "r²SCAN relaxation in VASP, 125 runs (172 atoms): 1,512 to 23,569 s each on 16 vCPUs (AMD EPYC, Intel Xeon).", "HSE06 single point in VASP, 4 runs (172 atoms): 1,584 to 2,868 s each on 16 vCPUs (AMD EPYC).", "r²SCAN relaxation in VASP, with no result as it passed its time limit, 2 runs: 24,004 s each on 16 vCPUs (AMD EPYC)."]}